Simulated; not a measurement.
{"formula": "NiRh18Zn10B8", "space_group": "P4/mbm", "property": "magnetic ground state among collinear orders", "method": {"name": "r²SCAN", "program": "dft", "known_error": "On metals of V to Ni other than oxides and halides in our tests, it told rightly whether a magnet has a net moment or is an antiferromagnet in 82 of 96, made strong magnets' net moments 14% too large on average, and gave moments to 13 of 22 that have no magnetic order. Its competing phases and elements may have used any of our builds. Put on one zero, their energies agreed within 0.13 meV per atom in nine of ten, but about one magnetic run in fifty ended in another state."}, "notes": ["The moments are spins alone, and a site's is that within a sphere whose radius is about 0.4 of its atom's shortest bond.", "A label such as Rh3 counts that element's sites, in the structure's order.", "Moments that are too large can reverse the polarisation's sign, as they do in iron.", "In our tests r²SCAN made most magnetic metals' net moments too large, a few by over half. A weak moment can be several times too large, and even a large one may not be real."], "caution": "Some of these results are doubtful; see the notes after them.", "structure": {"cell": {"a": 17.681, "c": 2.852}, "sites": [["Ni", "2a", 0, 0, 0], ["Rh", "4h", 0.0808, 0.5808, 0.5], ["Rh", "8j", 0.0476, 0.3256, 0.5], ["Rh", "8j", 0.0652, 0.8999, 0.5], ["Rh", "8j", 0.09, 0.7429, 0.5], ["Rh", "8j", 0.1587, 0.2112, 0.5], ["Zn", "4g", 0.2125, 0.7125, 0], ["Zn", "4g", 0.3314, 0.8314, 0], ["Zn", "4g", 0.4495, 0.9495, 0], ["Zn", "8i", 0.0316, 0.1863, 0], ["B", "8i", 0.0391, 0.6655, 0], ["B", "8i", 0.1234, 0.8334, 0]], "relaxed_in": "r²SCAN", "starting_structure": "a calculated one from the Materials Project"}, "values": {"magnetic_order": "ferromagnetic", "kind_of_order_is_decided_in_this_method": false, "net_moment_μB_per_formula_unit": 1.81, "magnetisation_T": 0.047, "site_moments_μB": {"Ni": 1.06, "Rh3": 0.15}, "spin_polarisation_at_fermi_level_percent": -5, "list_of_orders": [{"order": "spins opposed in none of the Ni–Ni pairs at 2.85 Å and half at 12.50 Å", "energy_meV_per_magnetic_atom": -6.3}, {"order": "spins opposed in none of the Ni–Ni pairs at 2.85 Å and all at 12.50 Å", "energy_meV_per_magnetic_atom": -4.3}, {"order": "parallel spins", "energy_meV_per_magnetic_atom": 0}, {"order": "spins opposed in all of the Ni–Ni pairs at 2.85 Å and all at 12.50 Å", "energy_meV_per_magnetic_atom": 54}]}, "ground_state": {"method": "r²SCAN", "program": "dft", "energy_above_hull_meV_per_atom": 26}, "notes_on_the_results": {"notes": ["By their coarse meshes of k-points, the list's energies can be several meV off.", "The polarisation is averaged over about 0.1 eV, and is negative since it favours the minority spin.", "The magnetic order is undecided, since the lowest states are too close to rank with confidence. One of them has opposed spins and no net moment, and the values are for another.", "This is the lowest state found from seven collinear starts. The list's distances and energies, per Ni, are from rougher runs with fewer k-points, on the structure relaxed from parallel spins. With the full k-points, and relaxed only where that promised a gain, the best other state lies 3.9 meV per Ni higher. The list leaves out further states, from +56 up."]}}